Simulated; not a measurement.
{"material": "amorphous As₁₉Ge₆Se₇₅", "family": "infrared chalcogenide glasses", "design": {"base": "Se", "second": "As", "second_percent": 19, "third": "Ge", "third_percent": 6, "fourth": null, "fourth_percent": 0}, "nominal_atomic_percent": {"As": 19.0, "Ge": 6.0, "Se": 75.0}, "method": "A learned potential (a NEP) cooled 6 melts of about 100 atoms (starting temperature 1200 K) at 0.7 K/ps, under 0.3 GPa, and another, PET-MAD, annealed them. r²SCAN+rVV10 then relaxed each glass's atoms and volume at 0 K. The melts were cooled under a load, which was chosen to bring six trial glasses near their measured densities. So fast a quench leaves more disorder than a real glass has, and the composition may really crystallise or unmix. VASP then calculated the cells in r²SCAN+rVV10 at one k-point, without spin. A cell counts as relaxed if no force is over 0.15 eV/Å. A learned potential proposes how the ions follow a strain or a field, and directions in which it slides are pinned. That can leave one cell's modulus a fifth too high. The moduli are Voigt's averages, an upper bound. Neighbours are counted within 0.4 Å of the sum of their covalent radii but not across four-membered rings, and their means are over the atoms. The mean bond length averages each kind of bond's median. The formation energy is from the elements' crystals and molecules, whose runs had their own cutoff and k-meshes, with no correction. The electrons' responses are plain r²SCAN's. The spectrum is of independent electrons on a finer mesh, with the empty bands raised by HSE06's shift. Tauc's line is fitted where α is 100,000 to 400,000 per cm. The index is at 1550 nm, from that spectrum alone. The index leaves out the defects' absorption, below the Tauc gap or under 0.25 eV in r²SCAN. A nearly gapless cell's index can be a fifth from the others'.", "check_against_measurements": {"summary": "Against measurements on chalcogenide films and glasses, this method's mean error, and its root-mean-square error in a change, were: density 3% low and 4% (32 cases, and 1 with no value); Young's modulus 14% low and 20% (32 cases); index 7% high and 11% (18 cases); dielectric constant κ 4% high and 24% (8 cases, and 2 with no value); Tauc gap 22% low and 29% (27 cases). Over amorphous materials of all sorts, they were 1% high and 2% for 50 bond lengths, and 1% high and 13% for 53 coordination numbers. Between like materials the Tauc gap did no better than predicting no change. There were too few cases to judge dielectric constant κ. No formation energy or thermal conductivity was compared.", "properties": {"density": {"bar": "met", "least_change_taken_as_resolved": "10%"}, "Young's modulus": {"bar": "missed, with an error in a change of 20%, against a bar of 13% and 44% for predicting no change", "least_change_taken_as_resolved": "22%"}, "refractive index": {"bar": "missed, with an error in a change of 11%, against a bar of 3.5% and 22% for predicting no change", "least_change_taken_as_resolved": "13%"}, "mean bond length": {"bar": "missed, with an error in a change of 2.7% among films, against a bar of 2% and 22% for predicting no change", "least_change_taken_as_resolved": "4%"}, "mean coordination number": {"bar": "missed, with an error in a change of 13% (15% among films), against a bar of 10% and 69% for predicting no change", "least_change_taken_as_resolved": "17%"}}, "failed": {"Tauc gap, between like materials": "an error in a change of 29%, against a bar of 9% and 24% for predicting no change"}}, "remarks": ["Tauc's line is fitted to the cells' mean r²SCAN spectrum of independent electrons, raised by that much, where α is 100,000 to 400,000 cm⁻¹."], "caution": "Some of these results are doubtful; see the notes after them.", "density_g_per_cm3": {"mean": 4.327, "standard_error": 0.027, "cells": 6}, "youngs_modulus_gpa": {"mean": 14.268, "standard_error": 1.038, "cells": 6}, "refractive_index": {"mean": 2.672, "standard_error": 0.027, "cells": 4}, "static_dielectric_constant": {"mean": 9.94, "standard_error": 0.914, "cells": 4}, "tauc_gap_ev": {"mean": 1.607, "standard_error": 0.029, "cells": 4}, "mean_coordination": {"mean": 2.313, "standard_error": 0.003, "cells": 6}, "mean_bond_length_angstrom": {"mean": 2.397, "standard_error": 0.001, "cells": 6}, "formation_energy_ev_per_atom": {"mean": -0.026, "standard_error": 0.003, "cells": 6}, "reuss_lower_bound_on_youngs_modulus_gpa": 12.771, "neighbours": {"As": {"Se": {"number": 3.035, "median_distance_angstrom": 2.425}}, "Ge": {"Se": {"number": 4.0, "median_distance_angstrom": 2.387}}, "Se": {"As": {"number": 0.769, "median_distance_angstrom": 2.425}, "Ge": {"number": 0.32, "median_distance_angstrom": 2.387}, "Se": {"number": 0.907, "median_distance_angstrom": 2.356}}}, "spectrum": {"note": "Near and below the gap it includes the defect states that so fast a quench leaves.", "photon_energy_ev": [0.6, 1.1, 1.6, 2.1, 2.6, 3.1, 3.6, 4.1, 4.6], "epsilon_2": [0.0, 0.505, 0.229, 1.4, 4.185, 6.576, 7.757, 8.368, 8.227]}, "notes_on_the_results": {"remarks": ["Cell 3's response to a field is kept, but is doubtful. Its gap in r²SCAN is under 0.25 eV on the spectrum's finer mesh, and defect levels often inflate such a cell's ε∞, which here is 8.7.", "Where a cell's gap on that mesh is over 0.25 eV, ε∞ is 6.7, 7.2, 6.7.", "HSE06's highest filled and lowest empty levels at Γ, which may be a defect's, lie 1.81, 1.54, 0.67, 1.72 eV apart in the cells. It puts the six levels on each side of the gap 0.56 eV further apart, on average, than r²SCAN does.", "The cells' own indices are 2.635, 2.710, 2.726, 2.617, and those cells' mean density is 4.306 g/cm³."]}, "run_times": ["melt and quench on a learned NEP in LAMMPS, and an anneal on PET-MAD-S 1.6, 6 runs (97 to 103 atoms): 1,059 to 1,240 s each on 4 vCPUs (AMD EPYC).", "r²SCAN+rVV10 relaxation in VASP, 6 runs (97 to 103 atoms): 717 to 1,673 s each on 16 vCPUs (AMD EPYC, Intel Xeon).", "r²SCAN response to a field in VASP, 4 runs (97 to 103 atoms): 935 to 3,895 s each on 16 vCPUs (AMD EPYC, Intel Xeon).", "r²SCAN+rVV10 force constants in VASP, 4 runs (97 to 103 atoms): 486 to 1,471 s each on 16 vCPUs (AMD EPYC, Intel Xeon).", "r²SCAN+rVV10 elastic constants in VASP, 6 runs (97 to 103 atoms): 593 to 1,098 s each on 16 vCPUs (AMD EPYC, Intel Xeon).", "HSE06 levels in VASP, 4 runs (97 to 103 atoms): 169 to 239 s each on 16 vCPUs (AMD EPYC, Intel Xeon).", "r²SCAN optical spectrum in VASP, 4 runs (97 to 103 atoms): 418 to 599 s each on 16 vCPUs (AMD EPYC, Intel Xeon)."]}